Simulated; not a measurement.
{"formula": "Sc2ZrAs2", "space_group": "P4/mbm", "property": "magnetic ground state among collinear orders", "method": {"name": "r²SCAN", "program": "dft", "known_error": "On metals with no moment on V to Ni or in an f shell in our tests, it told rightly whether a magnet has a net moment or is an antiferromagnet in 4 of 7, gave moments to 7 of 18 that have no magnetic order, and made weak magnets' moments several times too large. Its competing phases and elements may have used any of our builds. Put on one zero, their energies agreed within 0.13 meV per atom in nine of ten, but about one magnetic run in fifty ended in another state."}, "notes": ["The moments are spins alone, and a site's is that within a sphere whose radius is about 0.4 of its atom's shortest bond."], "caution": "Some of these results are doubtful; see the notes after them.", "values": {"magnetic_order": "antiferromagnetic", "kind_of_order_is_decided_in_this_method": false, "net_moment_μB_per_formula_unit": 0.0, "site_moments_μB": {"Sc": [0.19, -0.19]}, "list_of_orders": [{"order": "the ground state's order (spins opposed in none of the Sc–Sc pairs at 3.72 Å and all at 3.90 Å)", "energy_meV_per_magnetic_atom": -0.8}, {"order": "parallel spins (0.2 μB on Zr)", "energy_meV_per_magnetic_atom": 0}, {"order": "spins opposed in all of the Sc–Sc pairs at 3.72 Å and half at 3.90 Å (0.2 μB on only half of the Sc)", "energy_meV_per_magnetic_atom": 12.7}, {"order": "spins opposed in all of the Sc–Sc pairs at 3.72 Å and all at 3.90 Å", "energy_meV_per_magnetic_atom": 12.7}]}, "structure": {"cell": {"a": 7.265, "c": 3.729}, "sites": [["Sc", "4g", 0.1542, 0.6542, 0], ["Zr", "2b", 0, 0, 0.5], ["As", "4h", 0.3495, 0.8495, 0.5]], "relaxed_in": "r²SCAN", "starting_structure": "a calculated one from the Alexandria database"}, "ground_state": {"method": "r²SCAN", "program": "dft", "energy_above_hull_meV_per_atom": 83}, "notes_on_the_results": {"notes": ["By their coarse meshes of k-points, the list's energies can be several meV off.", "The magnetic order is undecided, since the lowest states are too close to rank with confidence. One of them has a net moment of 0.9 μB per formula unit, and the values are for another. Spins are parallel out to 3.73 Å, and opposed in all of the Sc–Sc pairs at 3.89 Å and in none at 4.89 Å. The spins form (100) layers 1.4 to 2.2 Å apart, two up and two down. DFT often gives a metal weak moments that the real one lacks, so this one's may not be real.", "This is the lowest state found from 19 collinear starts. The list's distances and energies, per Sc, are from rougher runs with fewer k-points, on the structure relaxed from parallel spins. With the two compared states relaxed and with the full k-points, this state lies 0.7 meV per Sc below parallel spins. The list leaves out the state without moments, which lies at +17.7."]}}